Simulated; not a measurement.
{"formula": "NiNb2O6", "space_group": "Pbcn", "property": "relaxed structure and ground state", "method": {"name": "PBE", "program": "VASP 6.6.1", "in_general": "The crystal is relaxed with density functional theory in VASP, a plane-wave PAW code, using PBE, a GGA functional, with spin. DFT starts from a learned potential's guess (PET-MAD or PET-OMat) where that lies near the starting structure, and from the starting structure too where the guess goes far. A few collinear magnetic orders are tried wherever a moment survives, and the relaxation keeps the starting symmetry unless such an order lowers it. All this is at 0 K, for perfectly ordered crystals, without zero-point energy, spin–orbit coupling, a Hubbard U or long-range dispersion forces. VASP gives the energies, forces and stresses, and our own optimiser moves the atoms and the cell, with the stress corrected for the finite cutoff."}, "caution": "Some of these results are doubtful; see the notes after them.", "structure": {"cell": {"a": 14.119, "b": 5.745, "c": 5.054}, "sites": [["Ni", "4c", 0, 0.1506, 0.25], ["Nb", "8d", 0.1587, 0.3191, 0.7459], ["O", "8d", 0.0777, 0.1172, 0.9118], ["O", "8d", 0.0943, 0.391, 0.421], ["O", "8d", 0.2442, 0.3752, 0.0767]], "relaxed_in": "PBE", "starting_structure": "a measured one from the Crystallography Open Database", "before_relaxation": {"space_group": "Pbcn", "cell": {"a": 14.032, "b": 5.687, "c": 5.033}, "sites": [["Ni", "4c", 0, 0.1554, 0.25], ["Nb", "8d", 0.1591, 0.319, 0.745], ["O", "8d", 0.079, 0.117, 0.912], ["O", "8d", 0.094, 0.391, 0.425], ["O", "8d", 0.243, 0.378, 0.078]]}}, "values": {"volume_Å3_per_atom": 11.39, "density_g_per_cm3": 5.52, "formation_energy_eV_per_atom": -2.226, "band_gap_eV": 1.4, "least_direct_gap_eV": 1.42, "magnetic_order": "antiferromagnetic", "net_spin_moment_μB_per_formula_unit": 0.0, "largest_atomic_spin_moment_μB": 1.54}, "measured": ["Measured at an unlisted temperature: a = 14.032 Å, b = 5.687 Å and c = 5.033 Å (Wichmann and Müller-Buschbaum, Zeitschrift für anorganische und allgemeine Chemie, 1983; COD 2002316). The relaxed volume is 2.1% larger. In the measured cell, the relaxed fractional coordinates put every atom within 0.03 Å of its measured place."], "notes_on_the_results": {"notes": ["Relaxed NiNb₂O₆: space group Pbcn, 36 atoms in the primitive cell, 11.39 Å³ per atom, 5.52 g/cm³", "Neighbours: Ni has 6 O (2 at 2.04, 2 at 2.06 and 2 at 2.10 Å) [NiO₆ octahedron, angles 83 to 98°]. Nb has 6 O at 1.83 to 2.30 Å [NbO₆ octahedron, uneven bonds, angles 76 to 106°]. O1 has 1 Nb at 1.83 Å and 2 Ni at 2.04 and 2.06 Å. O2 has 2 Nb at 1.92 and 2.09 Å and 1 Ni at 2.10 Å. O3 has 3 Nb (1 at 1.96, 1 at 2.09 and 1 at 2.30 Å). The shortest Ni–Ni distance is 3.06 Å, Nb–Nb 3.27 Å and Ni–Nb 3.50 Å.", "Formation energy: −2.226 eV per atom, from ferromagnetic fcc Ni (space group Fm-3m), bcc Nb (space group Im-3m) and O₂ molecules.", "Magnetism: undecided, since the lowest states are too close to rank with confidence. One has a net moment of 2.0 μB per formula unit, and the results here are for another, which is antiferromagnetic, with no net moment. Spins are parallel out to 5.74 Å, and opposed in all of the Ni–Ni pairs at 7.58 Å and in all at 7.62 Å. The spins form alternating (100) layers, 7.1 Å apart. The moments within atomic spheres, whose radii are about 0.4 of each atom's shortest bond and so grow with it, are Ni ±1.54, O1 ±0.09, O2 ±0.04 μB.", "No state is clearly lower than this one, of those found from 12 collinear starts. On the structure relaxed from parallel spins, rougher runs with fewer k-points give the states these energies in meV per Ni, by the share of Ni–Ni pairs that are opposed: none at 3.06 Å, all at 4.74 Å, none at 5.05 Å and half at 7.58 Å, −1.8; none at 3.06 Å, none at 4.74 Å, none at 5.05 Å and half at 7.58 Å, −0.6; parallel, 0; this order (none at 3.06 Å, none at 4.74 Å, none at 5.05 Å and all at 7.58 Å), +0.1; all at 3.06 Å, all at 4.74 Å, none at 5.05 Å and half at 7.58 Å, +2.4. With the full k-points, and relaxed only where that promised a gain, this state lies 0.2 meV per Ni below parallel spins. Relaxing this order promised next to no gain, so its structure is the one to which the parallel start relaxed. The gap depends on the order: in PBE and on the same k-points, the other state, with a net moment of 2.0 μB per formula unit, has a gap that is 0.09 eV narrower. In the rougher runs, an opposed order at +2.4 meV per Ni has a gap in PBE that is 0.17 eV wider than parallel spins'. The list leaves out further states, from +0.9 up.", "Band gap (PBE): 1.40 eV, indirect, from a point near k = (0.17, 0.47, 0.39) to Γ. The least direct gap is 1.42 eV, at a point near k = (0.15, 0.02, 0.24). Here k is in the reciprocal axes of the conventional cell."]}, "run_times": {"this_calculation": ["The learned potential PET-OMat, first guess at the structure, which DFT may not use (36 atoms): 10 s on 4 vCPUs (AMD EPYC).", "VASP, PBE single point, 21 runs: from 2.6 min (36 atoms, 12 k-points, spin-polarised, light settings) to 49 min (36 atoms, 72 k-points, spin-polarised) on 32 vCPUs, summing to 4.2 h.", "The learned potential PET-OMat, finite-difference Hessian to precondition DFT's relaxation (36 atoms): 12 s on 4 vCPUs (AMD EPYC).", "VASP, PBE relaxation (36 atoms, 12 k-points, spin-polarised, 3 steps): 10 min on 32 vCPUs (Intel Xeon).", "VASP, PBE single point with band energies (36 atoms, 72 k-points, bands at 175 k-points, spin-polarised): 57 min on 32 vCPUs (Intel Xeon).", "Together these used 172 vCPU-hours."]}}